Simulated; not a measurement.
{"formula": "KTlGeSe3", "space_group": "C2/m", "property": "effective masses", "method": {"name": "r²SCAN+rVV10 without spin–orbit coupling or phonons, as the bare bands' conductivity masses, averaged over each edge's carriers at 300 K", "program": "The DFT code and BoltzTraP2 26.3.1", "known_error": "In our tests against HSE06 with spin–orbit coupling, r²SCAN's mean masses were 8% off for the electrons of 12 semiconductors and 13% off for the holes of nine, which were mostly too light."}, "notes": ["A carrier's mass is the harmonic mean over directions.", "The distance to the next band is the least at one k-point, among the states within 0.1 eV of the edge.", "Spin–orbit coupling on its heavy atoms can change the masses markedly.", "Coordinates of k are in the reciprocal axes of the conventional cell.", "The remaining notes are on the crystal's structure and ground state.", "The gap in r²SCAN+rVV10 is typically 20 to 30% too narrow, by our tests."], "values": {"electron_mass_mₑ": 1.0, "electron_masses_by_direction_mₑ": {"along b": 0.57, "at 10° from [10−1]": 1.2, "at 10° from [101]": 2.6}, "electron_density_of_states_mass_mₑ": 1.8, "effective_density_of_conduction_states_at_300_K_per_cm3": 5.9e+19, "conduction_bottom_at": "near k = (0.01, 0, −0.3)", "distance_to_the_next_conduction_band_eV": 0.66, "hole_mass_mₑ": 1.2, "hole_masses_by_direction_mₑ": {"along b": 0.63, "at 3° from a": 1.4, "at 3° from the normal to the ab plane": 3.9}, "hole_density_of_states_mass_mₑ": 2.9, "effective_density_of_valence_states_at_300_K_per_cm3": 1.2e+20, "valence_top_at": "near k = (0.45, 0.47, −0.16)", "distance_to_the_next_valence_band_eV": 0.07}, "structure": {"cell": {"a": 13.026, "b": 6.879, "c": 9.57, "beta": 122.76}, "sites": [["K", "4i", 0.2008, 0, 0.8309], ["Tl", "4i", 0.3956, 0, 0.6072], ["Ge", "4i", 0.117, 0, 0.1906], ["Se", "4g", 0, 0.2596, 0], ["Se", "4i", 0.1038, 0, 0.4214], ["Se", "4i", 0.3125, 0, 0.2403]], "relaxed_in": "r²SCAN+rVV10", "starting_structure": "a calculated one from the Open Quantum Materials Database"}, "ground_state": {"method": "r²SCAN+rVV10", "program": "dft", "energy_above_hull_meV_per_atom": 0, "magnetic_order": "none"}, "notes_on_the_results": {"notes": ["The remaining notes are on the crystal's structure and ground state.", "The crystal's relaxation began in space group P-1 with 12 atoms in the primitive cell, and ended within 0.03 Å of the higher symmetry of space group C2/m."]}, "run_times": {"this_property": ["r²SCAN+rVV10 single point with band energies, 5 runs (12 atoms, 36 k-points): from 12 s (bands at 85 k-points) to 44 s (bands at 320 k-points) on 16 vCPUs (Intel Xeon), summing to 2.2 min.", "r²SCAN+rVV10 single point with band energies (12 atoms, 36 k-points, bands at 2 k-points): 17 s on 4 vCPUs (Intel Xeon).", "BoltzTraP2, band interpolation and Boltzmann transport (12 atoms, 4 bands, 586 irreducible k-points): 13 s on 4 vCPUs (AMD EPYC).", "Together these used 38 vCPU-minutes."]}}